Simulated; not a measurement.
{"formula": "Ni3Al7", "space_group": "Im-3m", "property": "plasma frequency and Fermi velocity", "method": {"name": "r²SCAN", "program": "The DFT code and BoltzTraP2 26.3.1", "known_error": "In our tests on 28 metals, its plasma frequencies missed the measured ones by 13% in the median and were mostly too high, most of all in the magnets Fe and FeSn, at 1.7 and 2.6 times the measured."}, "notes": ["BoltzTraP2 interpolated the bands from 84 irreducible k-points. The sums over the Fermi surface are at 300 K, without spin–orbit coupling. The plasma frequency is Drude's, unscreened. All electrons are taken to have one mean free path λ, which isn't calculated. Correlations that make electrons heavier are left out."], "values": {"plasma_frequency_eV": 4.08, "rms_fermi_velocity_1e5_m_per_s": 5.74, "resistivity_times_mean_free_path_1e-16_ohm_m2": 18.3}, "structure": {"cell": {"a": 8.31}, "sites": [["Ni", "12e", 0.3488, 0, 0], ["Al", "12d", 0.25, 0, 0.5], ["Al", "16f", 0.1598, 0.1598, 0.1598]], "relaxed_in": "r²SCAN", "starting_structure": "a calculated one from the Alexandria database"}, "ground_state": {"method": "r²SCAN", "program": "dft", "energy_above_hull_meV_per_atom": 34, "magnetic_order": "none"}, "notes_on_the_results": {"notes": ["On their own k-mesh, these sums have 0.28 states per eV and atom at the Fermi level."]}, "run_times": {"this_property": ["r²SCAN single point with band energies (20 atoms, 6×6×6 k-mesh, bands at 20 k-points): 13 s on 4 vCPUs (AMD EPYC).", "r²SCAN single point with band energies, 4 runs (20 atoms, 6×6×6 k-mesh): from 6 s (bands at 84 k-points) to 27 s (bands at 320 k-points) on 16 vCPUs (AMD EPYC), summing to 60 s.", "BoltzTraP2, band interpolation and Boltzmann transport, 3 runs (20 atoms): from 6 s (5 bands, 20 irreducible k-points) to 8 s (7 bands, 35 irreducible k-points) on 4 vCPUs (AMD EPYC), summing to 21 s.", "Together these used 18 vCPU-minutes."]}}